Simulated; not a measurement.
{"formula": "BaReH9", "space_group": "P6_3/mmc", "property": "lattice thermal conductivity", "of": {"temperature_K": 600}, "method": {"name": "the phonons' Boltzmann equation with three-phonon, four-phonon and isotope scattering, and wave-like tunnelling between branches, on forces from r²SCAN", "program": "The DFT code, phono3py 4.13 and FourPhonon 1.3, with our own scripts for the force constants", "known_error": "In our tests near 300 K, some in PBEsol, crystals that were too anharmonic for this method or had imaginary modes came out at 0.3 to 4 times the measured value."}, "notes": ["The crystal is taken as perfectly ordered, and any mixing of its elements on one kind of site, as in a solid solution, would usually lower the conductivity, and greatly if their masses differ widely.", "Wavevectors q are in the reciprocal axes of the conventional cell.", "The values leave out spin–orbit coupling.", "The remaining notes are on the crystal's structure and ground state.", "The gap in r²SCAN is typically 20 to 30% too narrow, by our tests.", "With spin–orbit coupling a gap in r²SCAN is usually too narrow, so it needn't be nearer the real one than the gap without."], "caution": "Some of these results are doubtful; see the notes after them.", "values": {"conductivity_W_per_m_K": null}, "structure": {"cell": {"a": 5.202, "c": 9.664}, "sites": [["Ba", "2a", 0, 0, 0], ["Re", "2c", "1/3", "2/3", 0.25], ["H", "6h", 0.1493, 0.2986, 0.25], ["H", "12k", 0.4672, 0.9344, 0.1262]], "relaxed_in": "r²SCAN", "starting_structure": "a calculated one from the Materials Project"}, "ground_state": {"method": "r²SCAN", "program": "dft", "energy_above_hull_meV_per_atom": 0, "magnetic_order": "none"}, "notes_on_the_results": {"notes": ["The conductivity isn't settled, since the calculation gives its phonons a mean width of 21.5% of their frequencies, counting none as over 100%, which is too wide for the method, whose limit is 8%. That width may be the method's error, since the crystal has stiff bonds, with phonons up to 2124 cm⁻¹, and where such bonds swing, as in a molecular ion, this method can overstate four-phonon scattering. Without four-phonon scattering, whose calculated rates are unsure once they are so high, the mean width would be 3.0%. The fitted force constants give no imaginary phonon.", "The solution itself came to 2.42 W/(m K), as a mean over directions. That and the figures below may be far off, and count as no values. In our tests, crystals that were too anharmonic mostly came out at 0.4 to 0.9 times their measured conductivities, but CuI at 4 times. The force constants were fitted to the forces in 48 randomly displaced supercells, with Born charges found by perturbation theory with r²SCAN.", "By direction, the solution came to 2.28 W/(m K) in the plane of a and b, and 2.69 along c.", "The heat capacity is 2.60 MJ/(m³ K). In displacements as large as classical thermal motion's, the cubic forces are 23% of the harmonic ones. The strongest bonds set that figure, which says little of a loosely held atom. Over all the modes, most of which carry little heat, the phonons' widths are on average 21.5% of their frequencies, and would be 3.0% without four-phonon scattering. Four-phonon collisions make 25% of the scattering of those that carry the heat.", "Half of the heat is carried by phonons below 52 cm⁻¹, and nine tenths below 87, in a spectrum that reaches 2124 and whose widest gap runs from 1105 to 1861. Half is carried by free paths of over 12 nm, in modes that hold 1.4% of the heat capacity. Half is carried by phonons that are faster than 1.8 km/s, and half by those that live longer than 6.9 ps. These medians follow whichever modes still carry the heat, so more scattering can raise them.", "By frequency, 14% of the heat is carried below 30 cm⁻¹, and from there, in steps of 10 cm⁻¹, the shares are 14, 20, 16, 19, 6, 3 and 4%, with 5% above 100. By branch, counted from the lowest at each wavevector, the first 6 carry 19, 17, 25, 6, 15 and 2%, and the other 60 together 16%.", "These are the 8 modes with the largest shares of the heat on this mesh of 245 wavevectors, each with its number of equivalent wavevectors, its frequency, speed and lifetime, and their joint share: branch 5 at q = (1/7, 0, 2/5), ×12, 60 cm⁻¹, 2.9 km/s, 10 ps, 6.3%; branch 3 at q = (1/7, 0, 0), ×6, 33 cm⁻¹, 3.0 km/s, 11 ps, 5.7%; branch 2 at q = (1/7, 0, 1/5), ×12, 24 cm⁻¹, 1.9 km/s, 15 ps, 5.0%; branch 3 at q = (1/7, 0, 1/5), ×12, 43 cm⁻¹, 3.2 km/s, 4.9 ps, 4.5%; branch 3 at q = (0, 0, 1/5), ×2, 27 cm⁻¹, 3.9 km/s, 24 ps, 4.2%; branch 5 at q = (0, 0, 2/5), ×2, 53 cm⁻¹, 3.6 km/s, 24 ps, 3.3%; branch 3 at q = (2/7, 0, 0), ×6, 63 cm⁻¹, 2.5 km/s, 14 ps, 3.3%; branch 5 at q = (2/7, 0, 1/5), ×12, 67 cm⁻¹, 2.3 km/s, 7.8 ps, 3.0%. The modes nearest Γ also stand for the longer waves that the mesh misses, so their shares, and those of the lowest frequencies, depend on the mesh. The four-phonon rates are sampled at random, so the lifetime and share of a mode that is scattered mostly that way can be far off.", "It would be 34% higher without four-phonon scattering, the same with one isotope of each element, and 1% lower by relaxation times, which treat every collision as resisting the flow. Tunnelling between modes gives 33% of it, or 0.80 W/(m K), which is left out of the shares of the heat above. Our own correction for the longest sound waves, which phono3py's mesh samples poorly, gives 7% of the conductivity. In grains of 100 nm, whose walls scatter every phonon, it is 2.15 W/(m K), or 89% as much. Of the heat in those grains, tunnelling aside, half is carried below 52 cm⁻¹ and nine tenths below 91, and the lowest three branches carry 59%. With the bulk crystal's tunnelling, the conductivity within such a grain is 2.07 W/(m K) along a, 2.07 along b and 2.33 along c. Tunnelling isn't calculated again for the mean values without four-phonon scattering, with one isotope of each element and in grains, but is held at 0.80 W/(m K).", "By the fitted force constants, the lowest optical mode at Γ is 60 cm⁻¹, moving the atoms mostly perpendicular to c, with 96% of its kinetic energy on Re; and the lowest mode of the waves that double the cell, at A, is 35 cm⁻¹, moving the atoms mostly perpendicular to c, with 55% of its kinetic energy on Re and 43% on Ba. Under 40 cm⁻¹ the fit can be off by tens of cm⁻¹, and can hide a weak instability.", "At 600 K its phonons are strongly damped. Heat then also shifts their frequencies, which is left out, and can change the value by a third or more. The widths and the four-phonon share may be too high, and the conductivity too low, since the crystal has stiff bonds, with phonons up to 2124 cm⁻¹, and where such bonds swing, as in a molecular ion, this method can overstate four-phonon scattering. Hydrogen's zero-point motion is large, and its effect on the force constants is left out. In our test, r²SCAN gave LiH 1.5 times its measured conductivity, and NaH 3 times a pressed pellet's.", "A separate calculation of its harmonic spectrum, by frozen waves, found no imaginary mode at its own wavevectors."]}, "run_times": {"this_property": ["Drawing of randomly displaced supercells: 2 s on 4 vCPUs (AMD EPYC).", "r²SCAN single point, 52 runs: from 6 s (88 atoms, 8 k-points) to 22 s (110 atoms, 18 k-points) on 16 vCPUs, summing to 9.3 min.", "r²SCAN DFPT permittivity and Born charges with their ground state (22 atoms, 75 k-points, further k-points of its own for the field's response): 10 s on 16 vCPUs (AMD EPYC).", "phono3py and FourPhonon, phonon Boltzmann transport with three-phonon scattering and randomly sampled four-phonon processes, after a fit of force constants to given forces (22 atoms, 245 three-phonon q-points): 2.5 min on 16 vCPUs (Intel Xeon).", "Together these used 3.2 vCPU-hours."]}}